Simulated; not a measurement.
{"capacitor": "A film of wurtzite AlN (0001), 6 cation planes thick, at the polar bulk's lattice, between W(110) electrodes", "model": "It's a periodic stack at 0 K, which starts as one domain with abrupt, coherent interfaces, though the search may move their outermost anions. One slab of the electrode joins the film's top to the next image's bottom, which shorts the capacitor. The cell's area is 41.6 Å², each plane has 5 of the film's cations, and the electrodes are strained onto it. Unless a change is named, the film starts stoichiometric, in whole bilayers. Polarisation is counted from the flat, layered form's, so it points to the metal-polar face.", "method": "Plane-wave PAW DFT in VASP 6.6.1 at 520 eV, with 4 irreducible k-points, Gaussian smearing of 0.15 eV and no spin. For each face the learned potential PET-MAD proposed structures, from a basin-hopping search of the registry and the outermost atoms' places, at one orientation of the electrode. Where it found several low ones, they were ranked by three DFT steps each, in a film of 6 cation planes whose middle was held as in the bulk. The whole stack's atoms and its third cell vector were then relaxed in r²SCAN+rVV10, with PET-MAD proposing the steps. Every other method is a single point on that structure. A barrier is the distance from the Fermi level to the film's band edge, extrapolated to its outermost cations along the straight line of the electrostatic potential at its middle's atoms, whose slope is the field. In a polar (001) fluorite that line is fitted with a tail from each face, which falls to 31% a plane, so its field is the one that the middle would have without the faces' distortions. r²SCAN+rVV10's edges are those of a crystal that repeats the film's middle, on a Γ-centred mesh and without spin–orbit coupling. Each other method's edges are those, moved by its difference from r²SCAN+rVV10 in the bulk. r²SCAN+rVV10, PBEsol, LDA and RPBE, whose gaps are too small, are each self-consistent in the whole stack, as is TASK, whose gap is wider. The values with HSE06's edges keep r²SCAN+rVV10's potential and Fermi level in the stack. The polarisation is the Berry phase of the crystal that repeats the middle, and the displacement field adds the electrons' response to the film's field, by PBEsol's optical permittivity. A layer's offset is null where it lacks a fifth or more of the bulk's anions. A contact is a pair within 1.2 times the sum of its covalent radii, and isn't a bond where anions lie between two metals.", "known_errors": "These ideal interfaces miss our marks against measured ones, which are rough, oxidised and full of defects. Our 52 barriers with HSE06's edges are a mean of 0.6 eV (28%) off, counting three that we couldn't calculate as wholly wrong, and their changes between electrodes 0.47 eV (94%), with 71% of signs right. In GaN the Fermi level always came out too near the valence band, by up to 1.2 eV. In our own tests, HSE06 in the whole stack differed from its edges alone by a mean of 0.15 eV, and by up to 0.7 (25%). An electrode twice as thick moved two stacks' barriers by up to 0.07 eV (3%), and Quantum ESPRESSO matched VASP's PBEsol barriers to a mean of 0.01 eV (under 1%). The barriers' changes on switching also miss our mark. Eight are a mean of 0.7 eV (130%) from measured ones, which is worse than guessing no change. SrRuO₃'s screening length on BaTiO₃ is 2.1 and 3.4 times two measured ones. An electrode twice as thick moved two stacks' changes by 0.05 eV (14 and 10%). Faces of nearly the same energy can have very different barriers, and the search can miss a lower one. Between HfO₂, Hf₀.₅Zr₀.₅O₂ and ZrO₂ on one electrode, beyond the usual shift between those films, 30% of the barriers differed by over 0.25 eV (14% of their mean), and the worst by 2.5 eV, which can reverse the change on switching. So such a difference may come from the face that was found, and not from the film or electrode.", "numerical_checks": "The relaxation took 8 DFT points, and left a largest force of 0.029 eV/Å. A single point with spin ended with no moment over 0.05 µB. A finer k-mesh moves PBEsol's barriers by up to 0.044 eV (1.0% of its gap), and the voltage across the film from 0.838 to 0.767 V (by 9%).", "the_film's_bulk": {"lattice": "stress-free", "atoms_in_its_cell": 4, "that_cell's_r²SCAN+rVV10_edges_A": [3.101, 3.101, 4.968], "angles_deg": [90.0, 90.0, 120.0], "gaps_eV": {"r²SCAN+rVV10": 4.93, "PBEsol": 4.22, "LDA": 4.32, "RPBE": 4.34, "TASK": 6.01, "HSE06": 5.67}, "the_polar_phase's_r²SCAN+rVV10_polarisation_across_the_film_uC_per_cm2": 135.2, "its_PBEsol_optical_permittivity": 4.7}, "the_electrodes": {"crystal": "bcc W", "face": "W(110)", "r²SCAN+rVV10_bulk_a_b_c_A": [3.153, 3.153, 3.153], "principal_strains_to_fit_the_film_percent": [0.4, -1.7], "atomic_planes": 5, "atoms_in_its_first_plane": {"W": 6}}, "on_switching": {"about": "The downward state is the upward one inverted. Each polarity has its own lowest interfaces, so these include any change in their bonding or registry, which a real electrode may not follow. The effective screening length is ε₀ times the barrier's change over the displacement field's, and is negative where that bonding outweighs the imperfect screening.", "either_electrode": {"electron_barrier_with_the_polarisation_pointing_away_less_towards_it_eV": {"r²SCAN+rVV10": -0.88, "PBEsol": -0.84, "LDA": -0.82, "RPBE": -0.86, "TASK": -0.92, "the_methods_agree_in_sign": "yes", "PBEsol_on_a_finer_k-mesh": -0.77}, "r²SCAN+rVV10_effective_screening_length_A": -0.028}}, "polarised_upwards": {"outcome": "It stays polar, with 102% of the bulk's polarisation across its middle.", "between_the_outermost_cation_planes_A": 12.49, "barriers_at_the_bottom_and_top_eV": {"HSE06's edges on r²SCAN+rVV10's line-up": {"for_electrons": [2.18, 3.06], "for_holes": [3.52, 2.64]}, "r²SCAN+rVV10": {"for_electrons": [2.08, 2.97], "for_holes": [2.87, 1.99]}, "PBEsol": {"for_electrons": [1.65, 2.49], "for_holes": [2.6, 1.76]}, "LDA": {"for_electrons": [1.75, 2.57], "for_holes": [2.6, 1.78]}, "RPBE": {"for_electrons": [1.72, 2.58], "for_holes": [2.65, 1.79]}, "TASK": {"for_electrons": [2.84, 3.75], "for_holes": [3.2, 2.29]}, "PBEsol_on_a_finer_k-mesh": {"for_electrons": [1.7, 2.47], "for_holes": [2.55, 1.78]}}, "upward_field_in_the_film_MV_per_cm": {"r²SCAN+rVV10": 7.1, "PBEsol": 6.7, "LDA": 6.6, "RPBE": 6.9, "TASK": 7.3}, "r²SCAN+rVV10_in_the_middle": {"upward_polarisation_of_its_structure_at_no_field_uC_per_cm2": 138.1, "upward_displacement_field_uC_per_cm2": 141.1, "strain_across_the_film_percent": 0.3}, "r²SCAN+rVV10_cation_planes_from_the_bottom": {"height_A": [0.0, 2.49, 4.98, 7.47, 9.96, 12.49], "cations'_offset_above_their_layer's_anions_A": [0.61, 0.6, 0.6, 0.61, 0.61, 0.64], "that_offset_in_the_bulk_A": [0.59, 0.59, 0.59, 0.59, 0.59, 0.59], "states_at_the_Fermi_level_per_eV_and_cation": [0.011, 0.0009, 0.00013, 0.00052, 0.0038, 0.02], "cations'_mean_Bader_charge_e": [2.39, 2.39, 2.39, 2.39, 2.39, 2.2]}, "r²SCAN+rVV10_interfaces": {"bottom": {"outermost_cations_to_the_electrode's_first_plane_A": 2.62, "that_plane's_buckling_A": 0.05, "outermost_non-metals'_heights_beyond_those_cations_A": {"N": [0.47, 0.48, 0.64, 0.69, 0.74]}, "contacts_from_the_film_to_the_electrode": [{"pair": "N–W", "per_nm2": 21.6, "shortest_and_mean_A": [2.14, 2.39]}, {"pair": "Al–W", "per_nm2": 24.0, "shortest_and_mean_A": [2.73, 3.0]}], "Bader_charge_of_the_electrode's_nearer_half_e_per_nm2": 4.15, "outermost_non-metals'_mean_Bader_charges_e": {"N": -2.16}, "search": "Of 192 structures relaxed on PET-MAD, no other was distinct and low enough to try in DFT."}, "top": {"outermost_cations_to_the_electrode's_first_plane_A": 2.59, "that_plane's_buckling_A": 0.11, "outermost_non-metals'_heights_beyond_those_cations_A": {"N": [-0.67, -0.66, -0.65, -0.63, -0.6]}, "contacts_from_the_film_to_the_electrode": [{"pair": "Al–W", "per_nm2": 26.4, "shortest_and_mean_A": [2.74, 3.02]}], "Bader_charge_of_the_electrode's_nearer_half_e_per_nm2": -4.62, "outermost_non-metals'_mean_Bader_charges_e": {"N": -2.39}, "search": "PET-MAD relaxed 192 structures, and DFT tried 2. In J/m² over the chosen one they had 0.01, 0.00 in r²SCAN+rVV10, roughly, and -0.30, 0.00 on PET-MAD."}}, "r²SCAN+rVV10_structure": {"formula": "N30Al30W30", "cell_A": [[0.0, 5.371, 0.0], [-7.752, 2.685, 0.0], [4.261, -0.938, 26.617]], "atoms_x_y_z_A": "W -3.21 2.29 -4.85; W -5.79 4.11 -4.84; W -0.63 3.17 -4.83; W -3.19 4.98 -4.83; W -0.61 0.48 -4.82; W -5.79 6.80 -4.82; W -7.10 5.02 -2.65; W -7.06 7.65 -2.65; W -4.52 3.31 -2.62; W -1.98 4.00 -2.61; W -1.88 1.28 -2.61; W -4.51 5.99 -2.60; N -6.18 3.51 -0.74; N -7.69 6.28 -0.69; N -3.09 3.58 -0.64; N -1.55 0.91 -0.48; N -4.61 6.21 -0.47; Al -1.53 2.69 -0.03; Al -6.15 5.33 -0.02; Al -7.75 2.69 0.00; Al -4.61 2.62 0.03; Al -3.07 5.35 0.03; N -6.19 5.33 1.87; N -1.51 2.69 1.87; N -7.71 8.03 1.88; N -4.62 2.67 1.89; N -3.07 5.34 1.92; Al -1.52 0.89 2.47; Al -4.62 6.23 2.47; Al -7.72 6.25 2.49; Al -6.17 3.56 2.50; Al -3.06 3.56 2.50; N -1.51 0.88 4.36; N -4.62 6.25 4.36; N -7.71 6.25 4.37; N -6.17 3.56 4.38; N -3.07 3.55 4.38; Al -3.07 5.35 4.97; Al -4.62 2.66 4.98; Al -6.17 5.35 4.98; Al -7.72 8.04 4.98; Al -1.51 2.66 4.98; N -3.06 5.35 6.85; N -7.72 8.03 6.86; N -4.62 2.67 6.87; N -6.16 5.35 6.87; N -1.51 2.67 6.87; Al -1.51 0.87 7.46; Al -3.06 3.56 7.46; Al -6.17 3.56 7.47; Al -4.61 6.25 7.47; Al -7.71 6.25 7.47; N -1.51 0.87 9.35; N -3.06 3.56 9.35; N -4.61 6.25 9.35; N -6.18 3.57 9.36; N -7.71 6.25 9.36; Al -4.62 2.67 9.95; Al -1.51 2.66 9.95; Al -3.06 5.35 9.96; Al -6.16 5.36 9.97; Al -7.72 8.04 9.98; N -4.64 2.68 11.83; N -1.51 2.64 11.83; N -3.05 5.34 11.84; N -6.15 5.37 11.86; N -7.73 8.03 11.89; Al -3.08 3.53 12.46; Al -4.57 6.28 12.48; Al -7.72 6.23 12.49; Al -6.19 3.59 12.50; Al -1.53 0.87 12.53; W -0.24 4.95 15.02; W -5.42 5.79 15.07; W -0.29 2.28 15.08; W -2.88 1.39 15.08; W -5.34 3.10 15.09; W -2.81 4.08 15.13; W -6.70 6.73 17.29; W -1.52 3.15 17.29; W -6.70 4.04 17.29; W -1.52 5.84 17.31; W -4.12 4.95 17.31; W -4.11 2.25 17.32; W -0.23 4.94 19.53; W -5.41 3.15 19.54; W -5.41 5.84 19.54; W -0.23 2.26 19.55; W -2.82 1.36 19.55; W -2.82 4.04 19.56"}}, "run_times": ["r²SCAN+rVV10 relaxation of the film's bulk crystal in VASP (4 atoms): 126 s on 32 vCPUs (AMD EPYC).", "r²SCAN+rVV10, PBEsol, LDA, RPBE, TASK band edges of the film's bulk crystal in VASP (4 atoms): 22 s on 32 vCPUs (AMD EPYC).", "HSE06 band edges of the film's bulk crystal in VASP (4 atoms): 49 s on 32 vCPUs (AMD EPYC).", "r²SCAN+rVV10 Berry phases and PBEsol optical permittivity of the film's bulk crystal in VASP (4 atoms): 206 s on 32 vCPUs (Intel Xeon).", "r²SCAN+rVV10 relaxation of an electrode's bulk crystal in VASP (2 atoms): 181 s on 16 vCPUs (AMD EPYC).", "search for an interface's structure with the learned potential PET-MAD, 2 runs (70 atoms): 267 to 403 s each on 32 vCPUs (AMD EPYC).", "first relaxation of a capacitor with the learned potential PET-MAD, 2 runs (90 atoms): 15 to 21 s each on 8 vCPUs (AMD EPYC, Intel Xeon).", "r²SCAN+rVV10 relaxation of a capacitor in VASP, with steps from PET-MAD, 3 runs (90 atoms): 785 to 1,342 s each on 32 vCPUs (AMD EPYC, Intel Xeon).", "r²SCAN+rVV10 single point of a capacitor in VASP, with Bader charges by critic2 (90 atoms): 274 s on 32 vCPUs (Intel Xeon).", "PBEsol, LDA, RPBE single points of a capacitor in VASP (90 atoms): 314 s on 32 vCPUs (AMD EPYC).", "PBEsol single point of a capacitor in VASP (90 atoms): 326 s on 32 vCPUs (AMD EPYC).", "r²SCAN+rVV10 single point of a capacitor with spin in VASP (90 atoms): 536 s on 32 vCPUs (AMD EPYC).", "TASK single point of a capacitor in VASP (90 atoms): 326 s on 32 vCPUs (AMD EPYC).", "r²SCAN+rVV10 band edges and Berry phase of a crystal that repeats the film's middle in VASP (4 atoms): 64 s on 32 vCPUs (AMD EPYC)."]}